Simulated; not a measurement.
{"material": "amorphous SiO₂/largely crystalline HfO₂ with an oxide layer of 75% Zr and 25% Na", "family": "dipole layers between amorphous silica and largely crystalline hafnia", "design": {"dopant": "Zr", "codopant": "Na", "share": 25}, "added_cations_1e14_per_cm2": {"Na": 1.81, "Zr": 5.44}, "method": "Learned potentials made this structure. NEP89 quenched the two films, and PET-MAD relaxed them, and then, with every mass set to 25 u, melted the middle of the stack at 5000 K, held it at 3200 K for 4.5 ps, cooled it to 1400 K in 9 ps and then to 100 K, and relaxed it. r²SCAN at 500 eV (PAW, Γ point, dipole correction) then relaxed it for up to 12 steps, towards 0.12 eV/Å. Atoms tagged 0 stayed where the potentials put them, and those tagged 2 moved as one body. The undoped stacks' and crystalline oxides' values were calculated beforehand in the DFT code, with the same PAW files. A threshold shift is the vacuum step of a blank, which is the same stack with a layer of HfO₂, less this stack's.", "check_against_measurements": "This method missed its check: for six elements, differences between mean shifts were 0.32 V off, where 0.25 was allowed and predicting no change gives 0.44. That supports a large change's direction, and not its size. The other quantities are unchecked. No measured shift was compared for Na. No measured shift was compared for Zr.", "limits": "There is no silicon channel, gate metal or fixed charge, and the layer was put at the interface by hand. The potentials have no explicit long-range electrostatics. PET-MAD's energies favour large dipoles more than r²SCAN's do, so it probably exaggerates differences between layers. The slab's free faces can set its gap. The melt's height is fixed by an assumed volume for each oxide, which the added thickness mostly repeats.", "note": "This is one small glass. Its step scatters from glass to glass by 0.6 to 1.2 V, depending on the layer, so only the mean of many is a prediction. A state's shares are as the DFT code divides it among the atoms, and another division would give other shares.", "zero_of_the_shifts": "The blank only adds HfO₂ to HfO₂, which should shift nothing, yet its vacuum step lies 0.26 ± 0.05 V from that of the stack with no layer, for an unknown cause. So the zero of these shifts is unsure by about that much, and those from the blank were mostly more negative than the measured ones.", "threshold_shift_of_all_cells_V": {"mean": -0.462, "standard_error": 0.076, "cells": 128, "mean_from_the_stack_with_no_layer": -0.198}, "r2SCAN": {"vacuum_step_hafnia_less_silica_eV": -1.695, "slab_gap_eV": 3.85, "highest_filled_state_shares": {"O": 0.94, "Si": 0.0, "Hf": 0.04, "Zr": 0.01, "Na": 0.0}, "lowest_empty_state_shares": {"O": 0.4, "Si": 0.0, "Hf": 0.58, "Zr": 0.02, "Na": 0.0}, "threshold_shift_V": 0.689, "largest_force_left_eV_per_angstrom": 0.105, "dopants": {"Na": {"effective_coordination_number": 3.67, "oxygen_bond_angstrom": 2.397, "share_of_its_oxygens_on_Si": 0.75, "share_of_its_oxygens_on_Hf": 0.25}, "Zr": {"effective_coordination_number": 5.34, "oxygen_bond_angstrom": 2.091, "share_of_its_oxygens_on_Si": 0.41, "share_of_its_oxygens_on_Hf": 0.56}}, "Si_O_Si_bridges": 40, "oxygens_on_one_Si": 16, "O_O_bonds": 0}, "structure_from_the_learned_potentials": {"cell_angstrom": [10.5, 10.5, 29.0], "elements": "O Si O Si O O O O O O Si O Si O O O O Si O Si O O O Si O O Si O O O O Si Si Si O O Si O Si O O O O O O O Si Si Si O Si O Si Si O Si O O O O Si O Si Si O O O O O O Si O O Hf O O Hf Hf Hf Hf O Hf O O Hf O Hf Hf Hf Hf O Hf O O O Hf O O Hf Hf O O O O O O O O O O O Hf Hf O O O O O Hf O Hf Hf O Hf Hf O O O Hf O O O O O O O Hf O O O O O O O Zr Zr O Zr O Na O O O Zr O O O Na Zr O O Zr O O O", "tags": "011100111010010010100100011001100000111000110001110100000111101111111011211212222112122221111221122112222122121211212221211211122221121111121211111111111111111111111", "positions_angstrom": [[3.092, 1.121, 7.595], [7.773, 8.652, 10.96], [2.327, 6.66, 12.529], [5.982, 9.656, 13.377], [2.183, 6.984, 5.804], [3.866, 6.94, 7.845], [1.715, 2.273, 9.546], [0.371, 6.405, 10.623], [5.128, 2.755, 11.881], [9.058, 6.115, 8.513], [4.284, 1.722, 12.809], [5.565, 9.463, 7.437], [1.804, 0.98, 8.561], [2.87, 5.887, 10.095], [3.583, 2.873, 5.781], [0.832, 9.074, 6.443], [5.084, 6.153, 12.222], [8.568, 6.41, 7.003], [3.116, 0.864, 12.106], [7.041, 9.083, 7.999], [3.903, 4.361, 8.078], [4.594, 3.07, 16.286], [1.005, 6.893, 8.116], [4.42, 4.039, 6.564], [9.868, 6.897, 6.114], [6.99, 9.499, 12.097], [6.705, 2.965, 11.523], [9.535, 0.22, 5.435], [8.294, 2.97, 8.064], [1.264, 10.263, 9.662], [5.492, 0.757, 13.42], [8.001, 0.454, 5.967], [0.483, 0.132, 6.169], [3.167, 1.306, 5.99], [6.786, 10.088, 5.229], [8.024, 4.979, 6.38], [1.776, 5.814, 11.298], [1.631, 8.527, 17.417], [6.186, 5.961, 11.089], [7.524, 7.674, 7.245], [7.779, 2.079, 5.789], [0.487, 0.898, 7.616], [7.032, 9.007, 9.572], [0.256, 0.551, 11.965], [7.997, 10.326, 7.496], [5.934, 3.531, 6.771], [3.774, 6.914, 6.2], [8.586, 2.291, 9.512], [0.766, 3.47, 10.068], [3.354, 2.446, 13.94], [7.532, 3.424, 6.712], [0.793, 6.276, 16.269], [3.947, 5.738, 8.951], [5.308, 9.598, 5.84], [4.627, 8.132, 5.489], [0.841, 7.464, 6.592], [4.285, 0.281, 5.423], [9.248, 0.822, 9.674], [7.063, 9.761, 14.616], [0.676, 4.515, 8.837], [10.305, 10.428, 10.539], [4.343, 5.45, 5.736], [0.082, 6.003, 9.067], [2.088, 7.113, 16.695], [7.074, 2.311, 10.096], [5.162, 5.277, 19.666], [1.428, 4.177, 11.408], [5.448, 5.87, 9.64], [9.369, 9.063, 10.841], [1.712, 0.873, 5.358], [6.938, 6.468, 16.064], [5.19, 7.838, 19.51], [3.748, 3.116, 21.764], [6.573, 9.877, 16.648], [1.089, 3.658, 17.209], [8.948, 8.363, 23.718], [9.818, 5.27, 17.081], [10.245, 3.112, 23.347], [2.334, 8.364, 22.246], [4.997, 3.112, 23.348], [6.468, 10.112, 21.956], [6.46, 3.301, 16.686], [5.136, 1.306, 20.268], [8.997, 6.611, 21.761], [4.837, 9.951, 19.813], [8.948, 1.365, 23.718], [10.245, 6.611, 23.346], [10.246, 10.111, 23.347], [7.582, 1.362, 22.243], [2.792, 3.543, 15.722], [10.339, 8.847, 19.611], [4.818, 3.169, 19.799], [6.91, 1.334, 16.349], [8.997, 10.111, 21.761], [3.699, 8.365, 23.722], [3.552, 6.565, 19.618], [2.988, 7.788, 15.495], [3.698, 4.869, 23.722], [2.332, 4.865, 22.247], [9.737, 6.91, 19.868], [7.877, 8.083, 20.09], [0.889, 4.862, 23.769], [3.698, 1.365, 23.721], [8.948, 4.864, 23.719], [1.22, 6.614, 21.958], [6.802, 7.819, 16.996], [8.998, 3.112, 21.76], [6.142, 8.361, 23.766], [7.982, 1.361, 20.185], [6.47, 3.112, 21.958], [10.271, 2.203, 19.017], [4.996, 10.111, 23.348], [8.52, 10.073, 19.43], [8.791, 6.645, 18.184], [6.141, 1.362, 23.769], [7.829, 5.071, 20.118], [1.219, 3.112, 21.959], [1.22, 10.114, 21.958], [7.583, 4.862, 22.243], [9.105, 0.132, 17.673], [2.332, 1.363, 22.247], [6.696, 6.53, 19.011], [3.352, 3.034, 18.567], [7.582, 8.363, 22.243], [1.49, 3.318, 19.207], [6.572, 3.066, 18.744], [1.974, 1.309, 20.133], [3.748, 10.113, 21.763], [4.996, 6.611, 23.347], [6.468, 6.612, 21.956], [3.748, 6.615, 21.762], [8.449, 5.976, 15.674], [5.941, 6.45, 14.816], [0.89, 8.362, 23.77], [9.471, 1.184, 15.008], [10.426, 5.023, 19.193], [8.533, 3.178, 19.445], [2.998, 6.284, 17.742], [6.457, 5.393, 17.248], [0.89, 1.361, 23.771], [2.411, 4.913, 20.201], [6.141, 4.861, 23.769], [2.504, 8.343, 20.144], [3.499, 10.108, 18.432], [4.083, 6.692, 13.87], [10.306, 1.75, 16.768], [4.741, 10.004, 16.138], [1.562, 10.045, 19.148], [7.74, 2.286, 12.533], [7.828, 5.164, 13.576], [8.797, 3.461, 17.324], [6.576, 10.009, 18.711], [7.422, 7.067, 11.202], [1.49, 1.284, 13.434], [1.955, 10.25, 14.477], [3.158, 5.188, 14.841], [7.268, 3.408, 14.88], [2.704, 9.105, 12.036], [2.8, 9.808, 16.235], [1.13, 2.45, 15.07], [1.412, 0.614, 17.296], [7.667, 1.519, 14.372], [4.717, 8.691, 13.368], [6.986, 4.575, 11.451], [9.694, 3.158, 10.36]]}, "structure_after_r2SCAN": {"cell_angstrom": [10.5, 10.5, 29.0], "elements": "O Si O Si O O O O O O Si O Si O O O O Si O Si O O O Si O O Si O O O O Si Si Si O O Si O Si O O O O O O O Si Si Si O Si O Si Si O Si O O O O Si O Si Si O O O O O O Si O O Hf O O Hf Hf Hf Hf O Hf O O Hf O Hf Hf Hf Hf O Hf O O O Hf O O Hf Hf O O O O O O O O O O O Hf Hf O O O O O Hf O Hf Hf O Hf Hf O O O Hf O O O O O O O Hf O O O O O O O Zr Zr O Zr O Na O O O Zr O O O Na Zr O O Zr O O O", "tags": "011100111010010010100100011001100000111000110001110100000111101111111011211212222112122221111221122112222122121211212221211211122221121111121211111111111111111111111", "positions_angstrom": [[3.092, 1.121, 7.595], [7.796, 8.554, 10.918], [2.343, 6.576, 12.542], [6.006, 9.486, 13.352], [2.183, 6.984, 5.804], [3.866, 6.94, 7.845], [1.706, 2.259, 9.553], [0.382, 6.39, 10.62], [5.134, 2.606, 11.838], [9.058, 6.115, 8.513], [4.313, 1.556, 12.762], [5.565, 9.463, 7.437], [1.804, 0.98, 8.561], [2.87, 5.873, 10.094], [3.583, 2.873, 5.781], [0.832, 9.074, 6.443], [5.119, 6.009, 12.204], [8.568, 6.41, 7.003], [3.155, 0.686, 12.056], [7.041, 9.083, 7.999], [3.903, 4.361, 8.078], [4.577, 2.882, 16.295], [1.005, 6.893, 8.116], [4.42, 4.039, 6.564], [9.868, 6.897, 6.114], [7.036, 9.368, 12.09], [6.703, 2.844, 11.47], [9.535, 0.22, 5.435], [8.294, 2.97, 8.064], [1.281, 10.231, 9.624], [5.523, 0.595, 13.378], [8.001, 0.454, 5.967], [0.483, 0.132, 6.169], [3.167, 1.306, 5.99], [6.786, 10.088, 5.229], [8.024, 4.979, 6.38], [1.774, 5.773, 11.292], [1.635, 8.29, 17.387], [6.207, 5.866, 11.048], [7.524, 7.674, 7.245], [7.779, 2.079, 5.789], [0.487, 0.898, 7.616], [7.016, 8.976, 9.57], [0.249, 0.433, 11.938], [7.997, 10.326, 7.496], [5.934, 3.531, 6.771], [3.774, 6.914, 6.2], [8.594, 2.227, 9.48], [0.742, 3.448, 10.059], [3.388, 2.257, 13.908], [7.532, 3.424, 6.712], [0.808, 6.044, 16.229], [3.947, 5.738, 8.951], [5.308, 9.598, 5.84], [4.627, 8.132, 5.489], [0.841, 7.464, 6.592], [4.285, 0.281, 5.423], [9.274, 0.766, 9.644], [7.074, 9.582, 14.596], [0.655, 4.499, 8.835], [10.318, 10.349, 10.491], [4.343, 5.45, 5.736], [0.082, 5.998, 9.063], [2.098, 6.884, 16.662], [7.079, 2.176, 10.054], [5.161, 5.037, 19.645], [1.405, 4.152, 11.393], [5.452, 5.854, 9.612], [9.383, 8.973, 10.758], [1.712, 0.873, 5.358], [6.966, 6.274, 16.037], [5.178, 7.601, 19.466], [3.731, 2.873, 21.734], [6.58, 9.684, 16.613], [1.087, 3.426, 17.169], [8.932, 8.119, 23.688], [9.819, 5.042, 17.041], [10.228, 2.868, 23.316], [2.317, 8.12, 22.216], [4.98, 2.868, 23.318], [6.452, 9.868, 21.926], [6.451, 3.089, 16.66], [5.142, 1.063, 20.267], [8.981, 6.367, 21.731], [4.819, 9.715, 19.779], [8.931, 1.121, 23.688], [10.228, 6.368, 23.316], [10.23, 9.867, 23.317], [7.565, 1.118, 22.213], [2.797, 3.34, 15.67], [10.317, 8.599, 19.582], [4.813, 2.926, 19.791], [6.914, 1.141, 16.311], [8.98, 9.867, 21.731], [3.682, 8.121, 23.692], [3.546, 6.326, 19.589], [3.016, 7.578, 15.487], [3.682, 4.625, 23.692], [2.316, 4.621, 22.217], [9.719, 6.651, 19.837], [7.861, 7.828, 20.06], [0.873, 4.618, 23.739], [3.682, 1.122, 23.691], [8.932, 4.62, 23.689], [1.203, 6.37, 21.928], [6.858, 7.631, 16.954], [8.982, 2.869, 21.73], [6.125, 8.118, 23.736], [7.99, 1.12, 20.156], [6.454, 2.868, 21.928], [10.26, 1.99, 18.969], [4.98, 9.868, 23.318], [8.496, 9.832, 19.392], [8.79, 6.401, 18.15], [6.124, 1.118, 23.739], [7.843, 4.845, 20.084], [1.203, 2.869, 21.929], [1.203, 9.87, 21.928], [7.566, 4.618, 22.213], [9.088, -0.083, 17.653], [2.315, 1.12, 22.217], [6.687, 6.294, 18.985], [3.347, 2.769, 18.574], [7.565, 8.119, 22.213], [1.484, 3.081, 19.167], [6.561, 2.839, 18.723], [1.928, 1.046, 20.103], [3.731, 9.87, 21.733], [4.979, 6.368, 23.317], [6.452, 6.368, 21.926], [3.732, 6.371, 21.732], [8.467, 5.762, 15.641], [5.963, 6.278, 14.795], [0.874, 8.119, 23.74], [9.428, 1.029, 14.981], [10.439, 4.794, 19.156], [8.516, 2.936, 19.401], [3.003, 6.05, 17.71], [6.464, 5.195, 17.207], [0.874, 1.118, 23.74], [2.41, 4.676, 20.174], [6.124, 4.617, 23.738], [2.492, 8.093, 20.11], [3.488, 9.876, 18.406], [4.11, 6.517, 13.855], [10.308, 1.529, 16.723], [4.753, 9.81, 16.107], [1.536, 9.786, 19.095], [7.742, 2.195, 12.5], [7.817, 4.98, 13.539], [8.783, 3.243, 17.282], [6.558, 9.778, 18.682], [7.443, 6.967, 11.14], [1.54, 1.064, 13.392], [1.982, 10.022, 14.432], [3.19, 4.985, 14.795], [7.215, 3.235, 14.848], [2.794, 8.923, 11.937], [2.812, 9.591, 16.198], [1.151, 2.21, 15.034], [1.389, 0.357, 17.253], [7.643, 1.362, 14.314], [4.74, 8.527, 13.346], [6.98, 4.453, 11.362], [9.679, 3.106, 10.348]]}, "run_times": ["melt and quench of 2 cells with the learned potential PET-MAD, 64 runs (165 atoms): 2,110 to 6,546 s each on 4 vCPUs (AMD EPYC, Intel Xeon).", "r²SCAN relaxation, 128 runs (165 atoms): 109 to 1,124 s each on 16 vCPUs (AMD EPYC, Intel Xeon).", "HSE06 single point, 4 runs (165 atoms): 453 to 757 s each on 16 vCPUs (AMD EPYC)."]}